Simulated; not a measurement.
{"step": "SiCl2F2* → SiClF2* + Cl*", "face": "CoSi(100)", "about": "Part of a network of reactions for the thermal atomic layer deposition of CoSi on itself. The slab was cut from the crystal at rev-vdW-DF2's lattice (a = 4.419 Å), and is 7.5 Å thick, with its lowest 50% of atoms held and Co and Si outermost. In rev-vdW-DF2 it had the lowest surface energy, by only 1 to 3%, of 29 endings of 6 low-index faces that aren't polar, each in its smallest cell, at chemical potentials midway between those of the film's equilibria with its two neighbouring solids. In rev-vdW-DF2's tests of this slab with Cl, CO and an adatom, a finer k-mesh than the energies' moved an energy of adsorption by up to 0.008 eV (0.5%), a wider cell (where the site was the same) by 0.005 eV (0.3%), and more held layers by 0.01 eV (0.7%), where the percentages are of those energies' mean size. The clean slab has no moment in rev-vdW-DF2, but r²SCAN+rVV10 has a magnetic state that is 20 meV an atom lower, which isn't used.", "method": "Plane-wave PAW DFT in our DFT code. rev-vdW-DF2 made the structures and vibrations, from starts that learned potentials proposed, and r²SCAN+rVV10, optB88-vdW and RPBE are single points on those structures. optB88-vdW is close kin to rev-vdW-DF2, so their agreement shows little, and RPBE has no dispersion, so it binds large fragments too weakly. A star marks what is adsorbed. Each fragment is alone in its cell on a clean face, where a film that grows is crowded and rough. Energies are electronic, with no zero-point energy unless they say so. The slab is Co48Si48, with its lowest 48 atoms held, in a cell of 1.17 nm² by 25 Å, with a dipole correction. Its k-mesh is 2×2 shifted for structures and 3×3 for energies, which are extrapolated from a Gaussian smearing of 0.2 eV. Each energy had a search for lower electronic states. rev-vdW-DF2's also tested for a magnet, and the other methods have spin only where it found one. Wavenumbers are with the slab held still, so by the reduced mass the stretch of a bond to one of its atoms is too low, by up to about half where that atom is much the lighter. Reactants and products are each at their lowest found, and apart, from runs that aren't among those timed here. For a metal complex that any cycle doses, a whole silane, H2, O2, O3 and N2O, that is only among the forms in which it lands from the gas. Free molecules and solids were relaxed in rev-vdW-DF2 too, in cells and meshes of their own, and each method has one cutoff for them and the slab. Atoms count as bonded within 1.22 times the sum of their covalent radii plus 0.1 Å, and hollows of different stacking aren't told apart.", "search": "The learned potential PET-MAD began 18 scans and 40 guesses with the bonds half made, and refined the lowest. Another learned potential climbed from 32 copies of the lowest tops. DFT tried 3 of the lowest paths, and a lower one may exist. Moves between sites and conformers are taken to be faster than the step. One calculator jumped between all these structures, which is the likely cause of any warning on its trajectory's energy.", "known_errors": ["Against 15 barriers of small molecules on Ru, Rh, Ir and NiAl, derived from measurements (three are those of functionals that match molecular beams, one of them RPBE), the mean absolute error was 0.41 eV (46% of the mean size) in rev-vdW-DF2, 0.50 (55%) in r²SCAN+rVV10, 0.35 (39%) in optB88-vdW and 0.16 (18%) in RPBE. On average rev-vdW-DF2 put the 7 from the gas 0.56 eV (77%) too low, the 5 splittings on the surface 0.29 eV (31%) too low and the 3 recombinations 0.28 eV (22%) too high. In rev-vdW-DF2, 29 differences between them of over 0.2 eV (0.87 on average) were 58% off, and 86% had the right sign. So rev-vdW-DF2 missed our pass mark (0.2 eV and 25%, with differences under 50% off and 85% right in sign). RPBE met it. Trends between faces are barely tested. No measured case had a halogen, a precursor or a large ligand, or was on Mo or a silicide.", "A random 162 steps were searched again on PET-MAD alone, about three times as hard and from another seed. In rev-vdW-DF2 its top was over 0.1 eV lower (about 14% of a typical barrier) in 24, and that much higher in 11. Only 10 of the lower ones were converged saddles that lead to the products, and those were at most 0.5 eV lower.", "As a test of the program alone, VASP made r²SCAN+rVV10 single points on the same structures for 1099 steps of smaller fragments without spin. Its barriers differed from our DFT code's by a mean 0.004 eV (0.6% of their mean size), and by at most 0.03."], "outcome": "The top is a saddle that was converged on DFT's forces, with a negative curvature along its mode. DFT relaxations from its two sides gave the structures before and after it. Those could stop at 0.05 eV/Å, so either may be a shelf and no true minimum. It's the highest point of a path of several stages, not all of which DFT followed. The reactants are still whole on both sides of this saddle, so it only changes how they're bound. A further search went on from there towards the products, and its top lies 0.65 eV lower in rev-vdW-DF2.", "top_above_the_reactants_eV": {"rev-vdW-DF2": 0.3, "r²SCAN+rVV10": 0.31, "optB88-vdW": 0.35, "RPBE": 0.54, "range": "0.24 eV, 64% of their mean size (0.05 eV without RPBE)"}, "top_above_the_free_molecule_eV": {"rev-vdW-DF2": -0.21, "r²SCAN+rVV10": -0.32, "optB88-vdW": -0.23, "RPBE": 0.79, "range": "1.11 eV, 286% of their mean size (0.11 eV without RPBE)", "signs": "differ, but only by RPBE's"}, "reaction_energy_eV": {"rev-vdW-DF2": -1.13, "r²SCAN+rVV10": -1.11, "optB88-vdW": -1.07, "RPBE": -0.92, "range": "0.21 eV, 20% of their mean size (0.06 eV without RPBE)", "signs": "agree"}, "rates": {"about": "By transition-state theory, at kT/h over the highest in free energy of the top and the two sides, with no tunnelling, diffusion or count of equivalent paths. Where two fragments meet, a constant is per site, and is to be multiplied by both coverages. The adsorbate's atoms vibrate harmonically on a rigid slab, with imaginary modes and those under 50 cm⁻¹ raised to that, which understates the entropy of what is loosely bound.", "°C": [200, 300, 400], "forward": {"rev-vdW-DF2_zero_point_change_to_the_top_eV": -0.02, "rev-vdW-DF2_prefactor_over_the_top_at_300_°C_per_s": "9.3e+11", "log10_rate_constant_per_s": {"rev-vdW-DF2": [9.0, 9.5, 9.9], "r²SCAN+rVV10": [8.9, 9.4, 9.8], "optB88-vdW": [8.5, 9.1, 9.5], "RPBE": [6.4, 7.4, 8.1], "range": [2.6, 2.1, 1.8], "range_without_RPBE": [0.5, 0.4, 0.4]}}, "backward": {"rev-vdW-DF2_zero_point_change_to_the_top_eV": 0.01, "rev-vdW-DF2_prefactor_over_the_top_at_300_°C_per_s": "2.9e+12", "log10_rate_constant_per_s": {"rev-vdW-DF2": [-2.9, -0.2, 1.7], "r²SCAN+rVV10": [-2.7, -0.1, 1.8], "optB88-vdW": [-2.8, -0.2, 1.7], "RPBE": [-3.2, -0.5, 1.4], "range": [0.5, 0.4, 0.4], "range_without_RPBE": [0.2, 0.1, 0.1]}}, "from_the_gas": {"about": "Of an ideal gas that is trapped at every collision, and then either leaves or takes this step, on 15 sites a nm².", "collisions_per_site_and_s_at_10_Pa": [6900.0, 6300.0, 5800.0], "log10_chance_per_collision": {"rev-vdW-DF2": [-2.6, -2.8, -2.9], "r²SCAN+rVV10": [-1.4, -1.8, -2.1], "optB88-vdW": [-2.4, -2.6, -2.8], "RPBE": [-13.2, -11.6, -10.4], "range": [11.8, 9.8, 8.3], "range_without_RPBE": [1.2, 1.0, 0.8]}}}, "in_rev-vdW-DF2": {"apart": {"SiCl2F2*": "Cl to 1 Co", "Cl*": "Cl to 1 Co and 1 Si", "SiClF2*": "Si to 1 Co; Cl to 1 Co"}, "along_the_path": {"before": {"eV_against_the_top_on_the_structures_mesh": -0.31, "parting_Si2–Cl4_Å": 2.01, "bonded": "Cl to 1 Co"}, "top": {"eV_against_the_top_on_the_structures_mesh": 0.0, "parting_Si2–Cl4_Å": 2.13, "bonded": "Cl to 1 Co (×2)"}, "after": {"eV_against_the_top_on_the_structures_mesh": -0.79, "parting_Si2–Cl4_Å": 2.34, "bonded": "Si to 1 Co; Cl to 1 Co (×2)"}}, "at_the_top": {"bonds_to_the_slab_Å": {"Cl4–Co(s)": [2.39], "Cl5–Co(s)": [2.38]}, "own_bonds_Å": {"F1–Si2": 1.59, "Si2–F3": 1.6, "Si2–Cl4": 2.13, "Si2–Cl5": 2.1}, "bader_charge_e": -0.19, "bader_charges_e": {"F1": -0.86, "Si2": 2.88, "F3": -0.83, "Cl4": -0.69, "Cl5": -0.69}, "work_function_eV": {"clean": 4.79, "with_it": 4.88}, "d_band_centre_of_the_bonded_atoms_when_clean_eV": -1.05, "largest_move_of_a_slab_atom_Å": 0.2, "wavenumbers_cm-1": "109i 48 56 66 74 140 155 200 216 279 305 378 513 817 894", "structure_Å": "F1 0.00 0.00 2.74; Si2 -1.12 1.14 2.75; F3 -1.46 1.34 4.30; Cl4 -2.99 0.28 2.25; Cl5 -0.23 3.01 2.43; Co(s) -3.52 -0.46 0.03; Co(s) -0.48 2.55 0.10"}}, "notes": ["SiCl2F2* is taken as it lands from the gas, with no full bond from its Si to the slab. A form with one may be much lower, and may be the one in which it lands on another face.", "In RPBE the reactant lies above the free molecule at this structure, so that method's rates here mean little."], "run_times": ["a search for a fragment's poses with the learned potential PET-MAD (101 atoms): 782 s on 16 vCPUs (Intel Xeon).", "a search for a step's saddles with the learned potential PET-MAD, 2 runs (101 atoms): 1,210 to 1,502 s each on 16 vCPUs (AMD EPYC, Intel Xeon).", "rev-vdW-DF2 search for a saddle and its ends in our DFT code, with the learned potential PET-MAD choosing the steps, 3 runs (101 atoms): 657 to 1,298 s each on 16 vCPUs (AMD EPYC, Intel Xeon).", "rev-vdW-DF2 relaxation of a slab in our DFT code (96 atoms): 26 s on 16 vCPUs (AMD EPYC).", "rev-vdW-DF2 single point on a slab in our DFT code, with a search for lower electronic states, 3 runs (96 to 101 atoms): 18 to 510 s each on 16 vCPUs (AMD EPYC).", "r²SCAN+rVV10 single point on a slab in our DFT code, with a search for lower electronic states, 2 runs (96 to 101 atoms): 173 to 176 s each on 16 vCPUs (AMD EPYC).", "optB88-vdW single point on a slab in our DFT code, with a search for lower electronic states, 2 runs (96 to 101 atoms): 42 to 51 s each on 16 vCPUs (AMD EPYC).", "RPBE single point on a slab in our DFT code, with a search for lower electronic states, 2 runs (96 to 101 atoms): 36 to 39 s each on 16 vCPUs (AMD EPYC).", "searches for saddles and their ends with a learned potential, and not DFT (101 atoms): 27 s on one shared H100.", "rev-vdW-DF2 force constants of an adsorbate by finite differences in our DFT code (101 atoms): 510 s on 16 vCPUs (AMD EPYC)."]}